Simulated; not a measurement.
{"formula": "K3Pr2DyTe6", "space_group": "C2/m", "property": "Bader charges", "method": {"name": "r²SCAN+rVV10, with Bader's analysis of the density", "program": "our DFT code", "known_error": "In our tests on ten compounds of lanthanides with 4f in the core, our DFT code's charge on the lanthanide was 0.03 to 0.08 e higher than VASP's, and no other element's differed by more."}, "notes": ["A Bader charge is not an oxidation state: in a salt it's usually smaller, and in an alloy it also counts how the atoms share the space.", "Our own script averages the atoms' charges, and gives any maximum of the density on a bond between two like atoms of a non-metal or metalloid to those atoms.", "The values leave out spin–orbit coupling.", "The remaining notes are on the crystal's structure and ground state.", "Pr and Dy are calculated as trivalent, with their 4f electrons held in the core, so those moments and levels are left out. Their PAW files are pslibrary's, regenerated with an added f projector that was set by agreement with VASP.", "The gap in r²SCAN+rVV10 is typically 20 to 30% too narrow, by our tests.", "With spin–orbit coupling a gap in r²SCAN+rVV10 is usually too narrow, so it needn't be nearer the real one than the gap without.", "The ground state's values with spin–orbit coupling are our DFT code's without it, plus the changes that VASP finds in r²SCAN, since our DFT code can't add it with our PAW files that hold 4f electrons in the core."], "caution": "The crystal's structure or ground state is in some doubt; see the notes after the results.", "values": {"mean_charges_e": {"K": 0.79, "Pr": 1.79, "Dy": 1.8, "Te": -1.29}, "mean_basin_volumes_Å3": {"K": 22.3, "Pr": 22.3, "Dy": 18.2, "Te": 51.5}}, "structure": {"cell": {"a": 7.901, "b": 13.686, "c": 8.527, "beta": 108.01}, "sites": [["K", "2a", 0, 0, 0], ["K", "4g", 0, 0.3303, 0], ["Pr", "4h", 0, 0.1662, 0.5], ["Dy", "2d", 0, 0.5, 0.5], ["Te", "4i", 0.249, 0, 0.7177], ["Te", "8j", 0.2341, 0.338, 0.7167]], "relaxed_in": "r²SCAN+rVV10", "starting_structure": "a calculated one from the Alexandria database"}, "ground_state": {"method": "r²SCAN+rVV10", "program": "our DFT code", "energy_above_hull_meV_per_atom": 3, "magnetic_order_without_4f_moments": "none"}, "notes_on_the_results": {"notes": ["The remaining notes are on the crystal's structure and ground state.", "The ground state's band edges weren't searched for again with spin–orbit coupling, so its gap with that may be too wide."]}, "run_times": {"this_property": ["Our DFT code, r²SCAN+rVV10 single point with Bader charges (12 atoms, 100 k-points): 19 s on 16 vCPUs (Intel Xeon)."]}}